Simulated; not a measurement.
{"property": "XPS core-level shifts at a defect", "host": "bulk 2H-MoS₂", "formula": "MoS2", "space_group": "P6_3/mmc", "defect": "F on a site of S next to P on a site of S", "symbol": "F_S–P_S(0)", "charge": 0, "series": ["Core-level shifts of F in bulk 2H-MoS₂", "Core-level shifts of P in bulk 2H-MoS₂", "Core-level shifts of the host's atoms around a guest on a site of S next to P on a site of S in bulk 2H-MoS₂"], "method": "Every value is calculated by DFT, and not measured, in the plane-wave PAW program VASP 6.6.1. The cell has 120 sites, on the measured lattice (Physical Review B 65, 0921051, 2002), with one mean-value k-point, a cutoff of 410 eV and the PAW files F, Mo_sv, P_GW and S_GW. The start is the lowest state of this charge in an earlier search of many sites, shapes and spins, in r²SCAN and HSE06. Its relaxation is in the meta-GGA r²SCAN, as a closed shell. That state's bonds, charges and core levels are used to choose at most three atoms, within 5.5 Å of the defect. On that structure, r²SCAN, the screened hybrid HSE06 and the GGA PBEsol give each one's binding energy as the difference of two total energies (ΔSCF), without and with a whole core hole. Its electron leaves the cell, the valence electrons relax, and the atoms and the other core electrons are held. The hole has no spin, and there is no spin–orbit coupling. Such an energy holds a constant of the PAW file, so only its shift is given, from a reference in the same supercell. Our own code aligns each cell with the perfect one by its far atoms' core levels, and takes out the potential of a charged defect's images, as Kumagai and Oba's point charges (Phys. Rev. B 89, 195205) in the crystal's calculated static permittivity. Bader charges are from critic2, with the smooth valence density summed in the whole density's basins, so they can differ from all-electron ones. The warm-ups start from neutral atoms' density, which in a charged cell draws a harmless warning from VASP's mixer (BRMIX).", "definitions": "A positive shift is to a higher binding energy. It's that between two peaks of one sample, with one Fermi level, in the limit of few defects. A defect that moves the Fermi level also moves all the peaks together, which isn't counted. A charged defect's own potential is counted, with no screening by free carriers or by a nearby defect of the other sign. The initial-state part is from the Kohn–Sham core level in the ground state, and the screening part is the rest, which is negative where the electrons screen the hole better than at the reference. The final state is the one that an SCF with a closed shell reached, and there are no satellites, widths or intensities. Few atoms lie beside a dilute defect, so a shift doesn't show that its peak could be seen. A small v is a vacancy.", "lab_check": "This method missed its lab check, whose mark was a mean miss of 25%. On 36 shifts of a host's atom with one or two known bonds changed, r²SCAN's mean miss was 0.63 eV, or 56% of the measured shifts' mean size (59% in HSE06 and 52% in PBEsol). Of the 34 that were measured at 0.3 eV or more, it gave 33 the right sign and 1 almost no shift, but it gave the smaller shift of Si–H in silicon the wrong sign. All are lines of O, C, Si, Ge or As, so no metal's line was checked, and none was measured at a lone defect in a bulk crystal. They are of the same bond at a surface, at an interface or in a film, where its strain, screening and charge differ. Our shift was too large in 13 of the 14 where our defect was charged (mostly O–H), and too small in 15 of the 22 where it was neutral. On 6 shifts between two forms of a guest, mostly in heavily doped or implanted samples, r²SCAN's mean miss was 2.55 eV (89%), with every sign right. Most of that miss is from two shifts in SiO₂ between forms of opposite charge, which it made about 2.5 times too large.", "known_error": "In our tests in r²SCAN, a cell about twice as large moved 35 shifts at 16 charged defects by a mean 0.02 eV (1.5% of their mean size) and at most 0.08, and 12 shifts at 6 neutral ones by a mean 0.04 eV (6%) and at most 0.15, at a deep defect in silicon. A cutoff of 600 eV with harder PAW files for the light elements moved 20 shifts by a mean 0.01 eV (0.7%). Like atoms' core levels in the perfect cells differ by up to 0.04 eV, and mostly by under 0.01, so a shift of under 0.1 eV means little. Searching 61 defects again, with three times the random moves, found a lower state at 7 of their 183 stable charges (4%).", "notes": ["In our tests on a few gas molecules, the frozen core of this PAW file for P made P 2p shifts about 8% larger than all-electron ΔSCF's in PySCF.", "In our test on one pair of gas molecules, the frozen core of this PAW file for Mo made the Mo 3d shift 7% larger than all-electron ΔSCF's in PySCF."], "lines": [{"line": "F 1s", "atom": "F1", "which": "the defect's own F", "neighbours_in_r²SCAN": "3 Mo at 2.20 to 2.23 Å and 1 S at 2.80 Å", "Bader_charge_in_r²SCAN_e": -0.71, "against": "the line of F_S(-1) in the same crystal", "shift_eV": {"r²SCAN": 2.06, "HSE06": 2.15, "PBEsol": 2.01}, "agreement_between_methods": "The three methods agree on the sign. They span 0.14 eV, or 7% of their mean size.", "parts_in_r²SCAN_eV": {"initial_state": 1.96, "screening": 0.1}, "alignment_and_images_included_in_r²SCAN_eV": 0.24, "reference_sites_in_r²SCAN": [{"neighbours": "2 Mo at 2.16 Å and 2 S at 2.80 Å", "Bader_charge_e": -0.73}], "shift_in_r²SCAN_in_a_cell_of_240_sites_eV": 2.07}, {"line": "P 2p", "atom": "P2", "which": "the defect's own P", "neighbours_in_r²SCAN": "3 Mo at 2.41 to 2.44 Å and 1 S at 3.12 Å", "Bader_charge_in_r²SCAN_e": -0.41, "against": "the line of P_S(-1) in the same crystal", "shift_eV": {"r²SCAN": 0.45, "HSE06": 0.46, "PBEsol": 0.43}, "agreement_between_methods": "The three methods agree on the sign. They span 0.03 eV, or 7% of their mean size.", "parts_in_r²SCAN_eV": {"initial_state": 0.46, "screening": -0.01}, "alignment_and_images_included_in_r²SCAN_eV": 0.2, "reference_sites_in_r²SCAN": [{"neighbours": "3 Mo at 2.44 Å", "Bader_charge_e": -0.43}], "shift_in_r²SCAN_in_a_cell_of_240_sites_eV": 0.41}, {"line": "Mo 3d", "atom": "Mo5", "which": "the Mo whose bonds the defect changes most, or one of several such, which is on or near a site of its own, 2.2 Å from the nearest part of the defect", "neighbours_in_r²SCAN": "1 F at 2.23 Å, 4 S at 2.37 to 2.40 Å and 1 P at 2.41 Å", "Bader_charge_in_r²SCAN_e": 1.21, "against": "the line of Mo in the perfect crystal", "shift_eV": {"r²SCAN": -0.05, "HSE06": -0.04, "PBEsol": -0.05}, "agreement_between_methods": "The three methods agree that it's within 0.1 eV of zero. They span 0.01 eV.", "parts_in_r²SCAN_eV": {"initial_state": -0.01, "screening": -0.04}, "alignment_and_images_included_in_r²SCAN_eV": -0.06, "reference_sites_in_r²SCAN": [{"neighbours": "6 S at 2.40 Å", "Bader_charge_e": 1.26}], "shift_in_r²SCAN_in_a_cell_of_240_sites_eV": -0.05}], "structure_in_r²SCAN": {"shape": "One F lies 0.32 Å from a 3-fold site of S, with 3 Mo at 2.20 to 2.23 Å and 1 S at 2.80 Å. One P lies on a 3-fold site of S, with 3 Mo at 2.41 to 2.44 Å and 1 S at 3.12 Å. Those two atoms are 3.17 Å apart.", "largest_force_eV_per_Å": 0.03, "triplet_above_the_closed_shell_at_this_structure_and_k_point_eV": 1.11, "nearest_and_most_shifted_atoms": {"columns": "atom, x, y and z (Å from the defect's middle), Bader charge (e), and initial-state shift (eV; F 1s, Mo 3d, P 2p and S 2p) from its own site in the perfect crystal, or for one of the defect's own atoms from its reference", "rows": ["F1 -1.576 -0.006 0.180 -0.71 +1.96", "P2 1.576 0.007 -0.180 -0.41 +0.46", "Mo3 -3.140 0.905 1.437 +1.31 +0.35", "Mo4 -1.564 -1.826 1.435 +1.31 +0.33", "Mo5 0.028 0.908 1.438 +1.21 -0.01", "Mo6 1.579 -1.810 1.441 +1.17 -0.29", "Mo7 3.184 0.915 1.411 +1.18 -0.30", "S8 -1.561 -0.010 2.984 -0.64 -0.02", "S9 0.017 2.703 -0.137 -0.64 +0.01", "S10 0.009 -2.709 -0.135 -0.64 +0.00", "S11 -4.700 0.002 -0.137 -0.63 +0.08", "S12 -3.128 -2.722 -0.137 -0.63 +0.09", "S13 -3.131 2.707 -0.136 -0.63 +0.09", "S14 3.169 -2.716 -0.128 -0.64 -0.07", "S15 1.602 0.029 2.983 -0.62 +0.02", "S16 3.188 2.737 -0.154 -0.64 -0.07", "S17 -4.726 0.022 2.974 -0.61 +0.16", "S18 -3.126 -2.755 2.972 -0.61 +0.16", "S19 -3.163 2.725 2.971 -0.61 +0.17", "S20 3.197 -2.734 2.973 -0.64 -0.12"]}, "references": {"F_S(-1)": "One F lies 0.46 Å from a 3-fold site of S, with 2 Mo at 2.16 Å and 2 S at 2.80 Å.", "P_S(-1)": "One P lies on a 3-fold site of S, with 3 Mo at 2.44 Å."}, "primitive_cell_Å": ["3.1690 0.0000 0.0000", "-1.5845 2.7444 0.0000", "0.0000 0.0000 12.3240"], "supercell_matrix": [[4, 0, 0], [0, -1, -1], [3, 5, 0]], "nearest_image_Å": 12.7}, "run_times": ["r²SCAN relaxation in VASP, with core levels and a triplet's single point, 3 runs (120 atoms): 733 to 773 s each on 16 vCPUs (AMD EPYC, Intel Xeon).", "r²SCAN relaxation of the perfect cell in VASP, with core levels (120 atoms): 295 s on 16 vCPUs (AMD EPYC).", "r²SCAN single point in VASP, and its Bader charges in critic2, 4 runs (120 atoms): 221 to 639 s each on 16 vCPUs (AMD EPYC, Intel Xeon).", "r²SCAN single points without a core hole and with each, in VASP, from a semilocal warm-up, 5 runs (120 atoms): 505 to 836 s each on 16 vCPUs (AMD EPYC, Intel Xeon).", "HSE06 single point without a core hole, in VASP, from a semilocal warm-up, 4 runs (120 atoms): 966 to 1,871 s each on 16 vCPUs (AMD EPYC, Intel Xeon).", "HSE06 single point with a core hole, in VASP, from a semilocal warm-up, 7 runs (120 atoms): 1,243 to 1,817 s each on 16 vCPUs (AMD EPYC, Intel Xeon).", "PBEsol single points without a core hole and with each, in VASP, from a semilocal warm-up, 5 runs (120 atoms): 191 to 1,880 s each on 16 vCPUs (AMD EPYC, Intel Xeon).", "PBEsol single point without a core hole, in VASP, from a semilocal warm-up (120 atoms): 118 s on 16 vCPUs (AMD EPYC).", "r²SCAN relaxation in VASP, with core levels and a triplet's single point, 3 runs (240 atoms): 1,713 to 5,788 s each on 32 vCPUs (AMD EPYC).", "r²SCAN relaxation of the perfect cell in VASP, with core levels (240 atoms): 1,580 s on 32 vCPUs (AMD EPYC).", "r²SCAN single points without a core hole and with each, in VASP, from a semilocal warm-up, 5 runs (240 atoms): 1,108 to 4,468 s each on 32 vCPUs (AMD EPYC, Intel Xeon)."]}